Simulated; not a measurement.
{"formula": "NdPm2SmN4", "space_group": "P2/m", "property": "band gap", "method": {"name": "HSE06, without phonons or spin–orbit coupling", "program": "our DFT code", "known_error": "In our tests on six semiconductors with 4f electrons in the core, HSE06's gap was narrower than the measured one, mostly an edge of absorption, by 0.35 eV on average and by up to 0.6."}, "notes": ["Real 4f levels can lie within the gap, and absorb light below it.", "Coordinates of k are in the reciprocal axes of the conventional cell.", "The remaining notes are on the crystal's structure and ground state.", "Nd, Pm and Sm are calculated as trivalent, with their 4f electrons held in the core, so those moments and levels are left out. Their PAW files are pslibrary's, regenerated with an added f projector that was set by agreement with VASP.", "Sm's empty 4f level may really lie below the conduction band, and narrow the gap."], "structure": {"cell": {"a": 6.251, "b": 3.609, "c": 6.251, "beta": 109.47}, "sites": [["Nd", "1a", 0, 0, 0], ["Pm", "1e", 0.5, 0.5, 0], ["Pm", "1g", 0.5, 0, 0.5], ["Sm", "1f", 0, 0.5, 0.5], ["N", "2m", 0.2494, 0, 0.7478], ["N", "2n", 0.2508, 0.5, 0.2523]], "relaxed_in": "r²SCAN", "starting_structure": "a calculated one from the Alexandria database"}, "values": {"band_gap_eV": 0.61, "gap_type": "direct", "valence_top_at": "Γ", "conduction_bottom_at": "Γ", "least_direct_gap_eV": 0.61}, "ground_state": {"method": "r²SCAN", "program": "our DFT code", "energy_above_hull_meV_per_atom": 2, "band_gap_eV": 0.15, "magnetic_order_without_4f_moments": "none"}, "notes_on_the_results": {"notes": ["The conduction bands are as low at the zone-boundary point k = (0.5, 0.5, −0.5), to within 0.01 eV."]}, "run_times": {"this_property": ["Our DFT code, HSE06 single point with band energies, 2 runs (8 atoms, 120 k-points): 1.7 min (bands at 3 k-points) and 5.0 min (bands at 5 k-points) on 16 vCPUs (Intel Xeon)."]}}